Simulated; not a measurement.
{"formula": "Au4Zn2AlSn", "space_group": "R-3m", "property": "Mössbauer parameters", "of": {"nucleus": "197Au"}, "method": {"name": "r²SCAN", "program": "dft", "known_error": "Those of linear gold(I) were 11 to 38% too small, and those of square-planar gold(III) up to 1.9 mm/s off, most of all where the measured one is near zero."}, "notes": ["Spin–orbit coupling is left out, which can move the gradients at and beside Au and Sn. In our tests it moved some heavy elements' by next to nothing, and Bi's in Bi₂Se₃ by over half.", "The line was fitted to shifts from −1.47 to +2.45 mm/s, so one outside that range may be further off."], "structure": {"cell": {"a": 4.389, "c": 25.818}, "sites": [["Au", "6c", 0, 0, 0.1057], ["Au", "6c", 0, 0, 0.3676], ["Zn", "6c", 0, 0, 0.2569], ["Al", "3a", 0, 0, 0], ["Sn", "3b", 0, 0, 0.5]], "relaxed_in": "r²SCAN", "starting_structure": "a calculated one from the Alexandria database"}, "values": {"sites": {"Au1": {"isomer_shift_mm_per_s": null, "quadrupole_splitting_mm_per_s": 0.81, "Vzz_1e21_V_per_m2": 7.63, "asymmetry": 0, "Vzz_axis": "along c (towards a neighbouring Al)"}, "Au2": {"isomer_shift_mm_per_s": null, "quadrupole_splitting_mm_per_s": 0.68, "Vzz_1e21_V_per_m2": 6.45, "asymmetry": 0, "Vzz_axis": "along c (towards a neighbouring Zn)"}}}, "ground_state": {"method": "r²SCAN", "program": "dft", "energy_above_hull_meV_per_atom": 103, "magnetic_order": "none"}, "notes_on_the_results": {"notes": ["The parameters are for atoms at rest. Velocities are for the γ ray of 77.3 keV. The splitting has the sign of eQVzz, for the ground level's tabulated quadrupole moment Q of +547 mb (Stone, IAEA, INDC(NDS)-0833, 2021). A site's number counts its element's sites in the structure's order.", "At Au1 the isomer shift comes out as +3.77 mm/s.", "At Au2 the isomer shift comes out as +2.92 mm/s.", "By Löwdin's projections in the DFT code, Au1's d orbitals hold 9.70 electrons, and dxy + dx²−y² − (dxz + dyz)/2 − dz² is +0.01, with z along the axis of Vzz; Au2's d orbitals hold 9.70 electrons, and dxy + dx²−y² − (dxz + dyz)/2 − dz² is −0.04, with z along the axis of Vzz. These counts move charge from anions to cations, so they compare only between sites with like neighbours, and to about 0.03 electron. A positive imbalance makes Vzz more positive, but uneven p orbitals, which aren't counted, often outweigh it.", "The isomer shift is against a source in Pt, from the density at the nucleus by a straight line that is fitted to the measured shifts of 12 sites. It misses those by nearly a fifth of their range, so the shift isn't given as a value."]}, "run_times": {"this_property": ["r²SCAN single point with electric field gradients (8 atoms, 3,200 k-points): 2.2 min on 4 vCPUs (Intel Xeon).", "r²SCAN single point with electric field gradients on a coarser k-mesh as a check (8 atoms, 1,350 k-points): 48 s on 4 vCPUs (Intel Xeon).", "r²SCAN single point (8 atoms, 722 k-points): 42 s on 4 vCPUs (Intel Xeon).", "Together these used 15 vCPU-minutes."]}}